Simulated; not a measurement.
{"formula": "Sc3CuS", "space_group": "Cmcm", "property": "magnetic ground state among collinear orders", "method": {"name": "r²SCAN", "program": "dft", "known_error": "On metals with no moment on V to Ni or in an f shell in our tests, it told rightly whether a magnet has a net moment or is an antiferromagnet in 4 of 7, gave moments to 7 of 18 that have no magnetic order, and made weak magnets' moments several times too large. Its competing phases and elements may have used any of our builds. Put on one zero, their energies agreed within 0.13 meV per atom in nine of ten, but about one magnetic run in fifty ended in another state."}, "notes": ["The moments are spins alone, and a site's is that within a sphere whose radius is about 0.4 of its atom's shortest bond.", "A label such as Sc1 counts that element's sites, in the structure's order."], "caution": "Some of these results are doubtful; see the notes after them.", "values": {"magnetic_order": "antiferromagnetic", "kind_of_order_is_decided_in_this_method": false, "net_moment_μB_per_formula_unit": 0.0, "site_moments_μB": {"Sc1": [0.07, -0.07], "Sc2": [0.07, -0.07]}, "list_of_orders": [{"order": "the ground state's order", "energy_meV_per_magnetic_atom": -3.4}, {"order": "parallel spins", "energy_meV_per_magnetic_atom": 0}, {"order": "no moments", "energy_meV_per_magnetic_atom": 1.2}]}, "structure": {"cell": {"a": 3.556, "b": 11.637, "c": 9.402}, "sites": [["Sc", "4c", 0, 0.0771, 0.25], ["Sc", "8f", 0, 0.3546, 0.0723], ["Cu", "4c", 0, 0.7486, 0.25], ["S", "4a", 0, 0, 0]], "relaxed_in": "r²SCAN", "starting_structure": "a calculated one from the Open Quantum Materials Database"}, "ground_state": {"method": "r²SCAN", "program": "dft", "energy_above_hull_meV_per_atom": 33}, "notes_on_the_results": {"notes": ["By their coarse meshes of k-points, the list's energies can be several meV off.", "The magnetic order is undecided, since the lowest states are too close to rank with confidence. One of them has a net moment of 0.5 μB per formula unit, and the values are for another. Spins are opposed in all of the Sc2–Sc2 pairs at 3.31 Å and in none at 3.34 Å. The spins form (001) layers 1.4 to 1.7 Å apart, three up and three down. The pairs that S bridges at over 140° are Sc–S–Sc at 5.03 Å (180°) and 5.09 Å (180°), all opposed. Only some starts reach its moments, and DFT often gives such a metal moments that the real one lacks, so this one's may not be real.", "This is the lowest state found from eight collinear starts. The list's distances and energies, per Sc, are from rougher runs with fewer k-points, on the structure relaxed from parallel spins. With the two compared states relaxed and with the full k-points, this state lies 3.8 meV per Sc below parallel spins."]}}